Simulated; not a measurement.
{"formula": "Rb2WBr4F2", "space_group": "C2/m", "property": "band gap", "method": {"name": "HSE06, without phonons or spin–orbit coupling", "program": "dft", "known_error": "In our one test on a magnet of a 4d or 5d metal HSE06's gap was about 2 eV wider than the measured one, and in 44 magnetic insulators of 3d metals it missed by 0.7 eV on average."}, "notes": ["Whether the gap is direct is judged in the zone of the magnetic cell, which is twice as large as the crystal's primitive cell and folds its bands.", "Spin–orbit coupling, which is left out, may change this gap.", "An atomic sphere holds only a third to three quarters of a 4d or 5d ion's spin.", "The remaining notes are on the crystal's structure and ground state.", "The magnetic orders were compared without spin–orbit coupling, which is strong on W, and can change which is lowest.", "r²SCAN+U+rVV10 can choose the wrong magnetic order, or give one to a crystal that really has none."], "caution": "Some of these results are doubtful; see the notes after them.", "structure": {"cell": {"a": 11.61, "b": 7.417, "c": 5.847, "beta": 102.91}, "sites": [["Rb", "4i", 0.3296, 0, 0.6693], ["W", "2a", 0, 0, 0], ["Br", "8j", 0.0982, 0.2474, 0.8023], ["F", "4i", 0.1364, 0, 0.2624]], "relaxed_in": "r²SCAN+U+rVV10 (U = 3 eV on W)", "starting_structure": "a calculated one from the Alexandria database"}, "values": {"band_gap_eV": 1.68, "gap_type": "indirect", "least_direct_gap_eV": 1.77, "band_gap_with_spin_orbit_eV": null, "sizes_of_the_largest_moments_within_atomic_spheres_μB": {"W": 0.85}}, "ground_state": {"method": "r²SCAN+U+rVV10", "program": "dft", "energy_above_hull_meV_per_atom": 22, "band_gap_eV": 1.86, "band_gap_with_spin_orbit_eV": 1.83, "magnetic_order": "antiferromagnetic"}, "notes_on_the_results": {"notes": ["HSE06's state is the lower of two that were found with the d or f orbitals filled differently, by 19 meV per atom.", "HSE06 with spin–orbit coupling isn't set up here for magnets. The change that the coupling makes in r²SCAN+U+rVV10 would leave a gap of 1.65 eV, but what it does to this partly filled shell there needn't hold in HSE06.", "The remaining notes are on the crystal's structure and ground state.", "The gap in r²SCAN+U+rVV10 may be too narrow, but a U on Mo or W can also open a gap in a crystal that is really a metal."]}, "run_times": {"this_property": ["HSE06 single point with band energies, 2 runs (18 atoms, 18 k-points, bands at 6 k-points, spin-polarised): 37 s to 1.7 min each on 16 vCPUs.", "PBEsol+U single point, 2 runs (18 atoms, 8 k-points, spin-polarised): 10 to 13 s each on 4 vCPUs (Intel Xeon).", "PBEsol+U search for the lowest filling of the orbitals (18 atoms, 8 k-points, spin-polarised, light settings): 3.6 min on 4 vCPUs (Intel Xeon).", "Together these used 53 vCPU-minutes."]}}